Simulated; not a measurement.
{"formula": "NbNiZn2", "space_group": "I4/mmm", "property": "magnetic ordering temperature, exchange couplings and magnons", "method": {"name": "r²SCAN linear response, with a classical Monte Carlo", "program": "The DFT code and UppASD 6.0.2"}, "notes": ["The spins are turned slightly, with all the electrons free to relax, and the energy is mapped on E = −Σ J e·e over pairs of unit vectors, so a positive J favours parallel spins.", "The Curie–Weiss temperature is much rougher than an ordering temperature, and can have the wrong sign where couplings compete.", "A coupling's neighbours are the number of such pairs that an atom of its first site has, on average.", "The remaining notes are on the crystal's structure and ground state.", "r²SCAN can give a metal moments that are too large, or that the real one lacks, and can choose the wrong order."], "caution": "Some of these results are doubtful; see the notes after them.", "values": {"curie_temperature_K": 205, "mean_field_temperature_K": 289, "curie_weiss_temperature_K": 289, "model_keeps_the_order": true, "magnon_bandwidth_meV": 375, "spin_wave_stiffness_meV_Å2": 555, "exchange_stiffness_pJ_per_m": 2.7, "mean_spins_with_what_they_induce_μB": {"Ni": 0.68}, "chief_couplings": [{"pair": "Ni–Ni", "distance_Å": 2.76, "neighbours": 4, "J_meV": 14.4}, {"pair": "Ni–Ni", "distance_Å": 3.91, "neighbours": 4, "J_meV": 0.49}, {"pair": "Ni–Ni", "distance_Å": 5.53, "neighbours": 4, "J_meV": 1.8}, {"pair": "Ni–Ni", "distance_Å": 7.83, "neighbours": 8, "J_meV": 0.22}, {"pair": "Ni–Ni", "distance_Å": 7.83, "neighbours": 4, "J_meV": -0.21}, {"pair": "Ni–Ni", "distance_Å": 8.3, "neighbours": 4, "J_meV": 0.8}, {"pair": "Ni–Ni", "distance_Å": 8.3, "neighbours": 4, "J_meV": 0.4}, {"pair": "Ni–Ni", "distance_Å": 8.3, "neighbours": 4, "J_meV": 0.1}]}, "structure": {"cell": {"a": 3.908, "c": 14.652}, "sites": [["Nb", "4e", 0, 0, 0.1329], ["Ni", "4d", 0, 0.5, 0.25], ["Zn", "4c", 0, 0.5, 0], ["Zn", "4e", 0, 0, 0.3627]], "relaxed_in": "r²SCAN", "starting_structure": "a calculated one from the Alexandria database"}, "ground_state": {"method": "r²SCAN", "program": "dft", "energy_above_hull_meV_per_atom": 87, "magnetic_order": "ferromagnetic"}, "notes_on_the_results": {"notes": ["In this calculation it is a metal. The moment on Nb (0.15 μB) counts as induced, and not as a spin. Induced moments are by Hirshfeld's partitioning.", "All of one atom's couplings add up to: Ni +74.7 meV. The model fades them out between 12 and 24 Å, and each sum is of the faded ones, though the chief couplings are given whole.", "In the model this order is stable against every small turn, so no spiral, canting or other order lies lower.", "Moments this small change their size as they turn, which the model leaves out, so the temperatures may be wrong by a factor of two or more.", "The magnons are from linear spin-wave theory without anisotropy. Their stiffness is the geometric mean of three principal values that run from 250 to 830 meV Å². The higher magnons would be broadened by the electrons' spin flips. The model holds these small moments at a fixed size, so its magnons may be far off.", "The response is on a k-mesh of 1,125 points, with a smearing of 0.1 eV.", "A metal's distant couplings converge slowly. In our test on 142 metals of up to 16 atoms, by the force theorem, a k-mesh 1.5 times as fine, with the couplings faded out by 36 Å, changed the mean-field temperature by a median 1%. It changed those stiffnesses and magnon speeds that we would give as values by a median 3%, and one in ten by over 14%, and it reversed the order's stability against small turns in 9 of the metals."]}, "run_times": {"this_property": ["r²SCAN single point (8 atoms, 147 k-points, spin-polarised, light settings): 11 s on 4 vCPUs (Intel Xeon).", "r²SCAN single point with exchange couplings (8 atoms, 1,125 k-points, spin-polarised): 8.7 min on 8 vCPUs (Intel Xeon).", "UppASD, classical Heisenberg Monte Carlo temperature scan with the model's ground state and spin waves (2 spins and 1,046 couplings per cell, supercells of some thousands of spins): 8.7 min on 2 vCPUs (AMD EPYC).", "Together these used 88 vCPU-minutes."]}}